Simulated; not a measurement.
{"formula": "MgIr2Cu", "space_group": "C2/m", "property": "Mössbauer parameters", "of": {"nucleus": "193Ir"}, "method": {"name": "r²SCAN", "program": "dft", "known_error": "These runs use's own PAW data, which differ from the ground state's."}, "notes": ["Spin–orbit coupling is left out, which can move the gradients at and beside Ir. In our tests it moved some heavy elements' by next to nothing, and Bi's in Bi₂Se₃ by over half.", "Where the asymmetry is near 1, the signs and Vzz's axis say little."], "caution": "The crystal's structure or ground state is in some doubt; see the notes after the results.", "values": {"sites": {"Ir": {"isomer_shift_mm_per_s": 0.25, "quadrupole_splitting_mm_per_s": 1.02, "Vzz_1e21_V_per_m2": 5.87, "asymmetry": 0.88, "Vzz_axis": "along a"}}}, "structure": {"cell": {"a": 8.756, "b": 2.744, "c": 4.765, "beta": 100.75}, "sites": [["Mg", "2a", 0, 0, 0], ["Ir", "4i", 0.2452, 0, 0.7361], ["Cu", "2d", 0, 0.5, 0.5]], "relaxed_in": "r²SCAN", "starting_structure": "a calculated one from the Alexandria database"}, "ground_state": {"method": "r²SCAN", "program": "dft", "energy_above_hull_meV_per_atom": 122, "magnetic_order": "none"}, "notes_on_the_results": {"notes": ["The parameters are for atoms at rest. Velocities are for the γ ray of 73 keV. The splitting has the sign of eQVzz, for the ground level's tabulated quadrupole moment Q of +751 mb (Stone, IAEA, INDC(NDS)-0833, 2021).", "By Löwdin's projections in the DFT code, Ir's d orbitals hold 8.20 electrons, and dxy + dx²−y² − (dxz + dyz)/2 − dz² is −0.47, with z along the axis of Vzz. These counts move charge from anions to cations, so they compare only between sites with like neighbours, and to about 0.03 electron. A positive imbalance makes Vzz more positive, but uneven p orbitals, which aren't counted, often outweigh it.", "The isomer shift is against Ir metal, from the density at the nucleus by a straight line that is fitted to the measured shifts of 7 sites. So few sites make the known error itself unsure, and five of them are complex ions, which we calculated in salts of our own choice.", "The remaining notes are on the crystal's structure and ground state.", "Spin–orbit coupling takes the ground state's density of states at the Fermi level from 0.74 to 0.50 per eV per atom. So large a change may come from a sharp peak, and is then unreliable."]}, "run_times": {"this_property": ["r²SCAN single point with electric field gradients (4 atoms, 19,000 k-points): 47 s on 16 vCPUs (Intel Xeon).", "r²SCAN single point with electric field gradients on a coarser k-mesh as a check (4 atoms, 7,776 k-points): 3.7 min on 4 vCPUs (Intel Xeon).", "r²SCAN single point (4 atoms, 3,960 k-points): 12 s on 16 vCPUs (AMD EPYC).", "Together these used 30 vCPU-minutes."]}}